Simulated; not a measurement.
{"formula": "CaNiPdO4", "space_group": "Imma", "property": "electric field gradients and quadrupole couplings", "method": {"name": "r²SCAN+U (U = 2.4 eV on Ni)", "program": "our DFT code", "known_error": "In our tests on 74 crystals, none a known magnet or with a U, 83 quadrupole couplings lay typically 10% from the measured ones, but small ones can be far off, and in four salts with nearly degenerate d orbitals Fe's Mössbauer splittings were mostly 1.6 to 3 times too large."}, "notes": ["The gradients are for atoms at rest. Vzz is the tensor's principal value of largest size. A coupling is the size of eQVzz/h, for the isotope's tabulated quadrupole moment Q (Stone, IAEA, INDC(NDS)-0833, 2021). A site's number counts its element's sites in the structure's order.", "The gradient at Ni is less sure than the known error says. In our repeats of gradients over 0.3 × 10²¹ V/m² that passed our other checks, our DFT code's and VASP's sizes differed by over a quarter at 17 of 48 sites of Ni and 12 of 44 of Ir, against 4% of all others.", "The gradients are those of the magnetic state, whose order, uneven filling of the orbitals or slight distortion can give a site a gradient or an asymmetry that the structure's symmetry forbids. Where it makes a site's atoms differ, the largest is given. An NQR line leaves out the hyperfine field of that order, which would split it.", "The remaining notes are on the crystal's structure and ground state.", "In our tests on oxides of divalent Mn or Ni, the gap in r²SCAN with a U was mostly too narrow, by up to 1.8 eV.", "r²SCAN+U can choose the wrong magnetic order, or give one to a crystal that really has none."], "structure": {"cell": {"a": 6.092, "b": 6.129, "c": 9.197}, "sites": [["Ca", "4e", 0, 0.25, 0.6368], ["Ni", "4c", 0.25, 0.25, 0.25], ["Pd", "4a", 0, 0, 0], ["O", "8h", 0, 0.0265, 0.2183], ["O", "8i", 0.2149, 0.25, 0.0161]], "relaxed_in": "r²SCAN+U (U = 2.4 eV on Ni)", "starting_structure": "a calculated one from the Alexandria database"}, "values": {"sites": {"Ca": {"Vzz_1e21_V_per_m2": -2.21, "asymmetry": 0.1, "isotope": "43Ca", "quadrupole_coupling_size_MHz": 2.18, "highest_NQR_line_MHz": 0.466}, "Ni": {"Vzz_1e21_V_per_m2": 6.73, "asymmetry": 0.09, "isotope": "61Ni", "quadrupole_coupling_size_MHz": 26.4, "highest_NQR_line_MHz": 13.2}, "Pd": {"Vzz_1e21_V_per_m2": null}, "O1": {"Vzz_1e21_V_per_m2": 10.9, "asymmetry": 0.4, "Vzz_axis": "towards a neighbouring Pd", "isotope": "17O", "quadrupole_coupling_size_MHz": 6.74, "highest_NQR_line_MHz": 1.96}, "O2": {"Vzz_1e21_V_per_m2": -11.4, "asymmetry": 0.4, "Vzz_axis": "at 83° to its shortest bond (to Pd)", "isotope": "17O", "quadrupole_coupling_size_MHz": 7.04, "highest_NQR_line_MHz": 2.05}}}, "ground_state": {"method": "r²SCAN+U", "program": "our DFT code", "energy_above_hull_meV_per_atom": 66, "magnetic_order": "antiferromagnetic"}, "notes_on_the_results": {"notes": ["In 10²¹ V/m², Vzz comes out as −8.3 (asymmetry 0.16) at Pd. That isn't given as a value, since it's what is left of large parts that cancel, on which our codes have disagreed.", "By Löwdin's projections, O1's p orbital along the axis of Vzz holds 1.51 electrons, and the two across it 1.78 each on average; O2's p orbital along the axis of Vzz holds 1.83 electrons, and the two across it 1.56 each on average. These counts move charge from anions to cations, so they compare only between sites with like neighbours, and to about 0.03 electron. In our tests such counts followed large changes of a gradient, but not always those of about 10%."]}, "run_times": {"this_property": ["Our DFT code, r²SCAN+U single point with electric field gradients (28 atoms, 108 k-points, spin-polarised): 60 s on 16 vCPUs (AMD EPYC).", "Our DFT code, r²SCAN+U single point (28 atoms, 108 k-points, spin-polarised): 51 s on 16 vCPUs (AMD EPYC).", "Together these used 30 vCPU-minutes."]}}